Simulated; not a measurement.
{"formula": "Rb3KMo2O8", "space_group": "P-3m1", "property": "effective masses", "method": {"name": "r²SCAN without spin–orbit coupling or phonons, as the bare bands' conductivity masses, averaged over each edge's carriers at 300 K", "program": "The DFT code and BoltzTraP2 26.3.1"}, "notes": ["A carrier's mass is the harmonic mean over directions.", "The distance to the next band is the least at one k-point, among the states within 0.1 eV of the edge.", "The remaining notes are on the crystal's structure and ground state.", "In a wide-gap oxide of Ti, V, Nb, Ta, Mo or W, the gap in r²SCAN is typically 0 to 15% below the measured edge of absorption, by our tests."], "caution": "Some of these results are doubtful; see the notes after them.", "values": {"electron_mass_mₑ": 4.5, "electron_masses_by_direction_mₑ": {"in the ab plane": 4.1, "along c": 5.7}, "electron_density_of_states_mass_mₑ": 7.6, "effective_density_of_conduction_states_at_300_K_per_cm3": 5.2e+20, "conduction_bottom_at": "M", "distance_to_the_next_conduction_band_eV": 0.0, "hole_mass_mₑ": 10, "hole_masses_by_direction_mₑ": {"in the ab plane": 8.2, "along c": 20}, "hole_density_of_states_mass_mₑ": 21, "effective_density_of_valence_states_at_300_K_per_cm3": 2.5e+21, "valence_top_at": "M", "distance_to_the_next_valence_band_eV": 0.0}, "structure": {"cell": {"a": 6.324, "c": 8.09}, "sites": [["Rb", "1a", 0, 0, 0], ["Rb", "2d", "1/3", "2/3", 0.3406], ["K", "1b", 0, 0, 0.5], ["Mo", "2d", "1/3", "2/3", 0.7929], ["O", "2d", "1/3", "2/3", 0.0097], ["O", "6i", 0.1823, 0.8177, 0.7137]], "relaxed_in": "r²SCAN", "starting_structure": "a calculated one from the Alexandria database"}, "ground_state": {"method": "r²SCAN", "program": "dft", "energy_above_hull_meV_per_atom": 7, "magnetic_order": "none"}, "notes_on_the_results": {"on_the_method": {"known_error": "We have no test on bands as narrow as its electrons' and holes', whose masses depend strongly on the functional, and whose real carriers often hop as small polarons."}}, "run_times": {"this_property": ["r²SCAN single point with band energies, 3 runs (14 atoms, 36 k-points): from 6 s (bands at 1 k-point) to 10 s (bands at 24 k-points) on 4 vCPUs (Intel Xeon), summing to 26 s.", "r²SCAN single point with band energies, 3 runs (14 atoms, 36 k-points): from 10 s (bands at 196 k-points) to 22 s (bands at 320 k-points) on 16 vCPUs (Intel Xeon), summing to 50 s.", "BoltzTraP2, band interpolation and Boltzmann transport (14 atoms, 12 bands, 219 irreducible k-points): 8 s on 4 vCPUs (Intel Xeon).", "Together these used 16 vCPU-minutes."]}}